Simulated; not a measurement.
{"formula": "TaNiRhPt", "space_group": "I-4m2", "property": "optical response and colour of a metal", "method": {"name": "r²SCAN", "program": "dft", "known_error": "In our tests on 21 metals, its reflectance near 633 nm missed the measured one by 4 percentage points in the median, but by 19 to 28 in copper, TiN and AuAl₂, and in an earlier test by 38 in VN."}, "notes": ["The spectrum is that of independent particles, without local fields or spin–orbit coupling. The free electrons' damping isn't calculated, but taken as 0.1 eV. The transitions between bands are smeared by 0.1 eV, and their lifetimes, which would smooth peaks and dips, are left out.", "A reflectance is a flat surface's at normal incidence, and the colour is that of its mirror reflection in daylight. They and ε are means over polarisations. The film is free-standing and has that mean ε, and the sunlight is AM1.5G. The sphere is far smaller than the wavelength, and a value for a range is a mean over photon energy. The dip is the lowest clear local minimum from 390 to 750 nm, and its place is only rough.", "The lowest plasmon is taken as the first energy at which ε₁ rises through zero with an ε₂ under 2, or under 5 if that zero is sharp. The strongest peak of energy loss can lie far higher. Over 8 eV ε₁ often grazes zero, so the plasmon can be many eV wide, and another zero could have counted. Its energy hasn't been tested against measurement."], "structure": {"cell": {"a": 3.865, "c": 7.581}, "sites": [["Ta", "2a", 0, 0, 0], ["Ni", "2b", 0, 0, 0.5], ["Rh", "2c", 0, 0.5, 0.25], ["Pt", "2d", 0, 0.5, 0.75]], "relaxed_in": "r²SCAN", "starting_structure": "a calculated one from the Alexandria database"}, "values": {"unscreened_plasma_energy_of_free_electrons_eV": 4.56, "least_unscreened_plasma_energy_over_polarisations_eV": 4.33, "polarisation_of_plasmon_and_onset": "along c", "lowest_plasmon_eV": 21.96, "interband_onset_eV": null, "reflectance_percent": {"450 nm": 57, "550 nm": 53, "633 nm": 50, "650 nm": 50}, "permittivity_at_633_nm": {"ε1": 13, "ε2": 20}, "dip_in_reflectance": {"wavelength_nm": 700, "reflectance_percent": 49}, "interband_ε2": {"0.5 eV": 57, "0.75 eV": 34, "1 eV": 29, "1.25 eV": 28, "1.5 eV": 23, "2 eV": 21, "3 eV": 26, "5 eV": 9.6}, "colour_CIELAB": {"L*": 78, "a*": -2, "b*": -4, "C*": 5}, "sunlight_absorbed_by_an_opaque_piece_percent": 43, "daylight_through_a_10_nm_film_percent": 16, "width_of_hyperbolic_range_eV": 0.0, "absorption_of_a_small_sphere_in_water_um2_per_um3": {"400 to 700 nm": 7.9, "700 to 1350 nm": 5.0}, "mean_interband_ε2_from_800_to_2500_nm": 32}, "ground_state": {"method": "r²SCAN", "program": "dft", "energy_above_hull_meV_per_atom": 31, "magnetic_order": "none"}, "notes_on_the_results": {"notes": ["The free electrons' plasma energy is 4.56 eV (4.3 across c and 5.0 along c). The plasmon is given for light polarised along c, where the crystal conducts best. That polarisation's ε₁ first rises through zero at 1.19 eV, but with an ε₂ of 20 that is too damped to count as a plasmon. The lowest zero that is sharp, or has little loss, is the plasmon at 21.96 eV.", "Up to 8 eV, the mean ε₂ of the transitions between bands has a local peak of 31 at 2.6 eV. For light polarised along c, the ε₂ of the transitions between bands is already over 1 at 0.3 eV, the lowest energy that is looked at, so no onset is given. A clear window, in which it stays under 1 just above the plasmon, is looked for only where the plasmon lies under 5 eV.", "At 633 nm, depending on the polarisation, it reflects 49% across c and 51% along c, a contrast of 2 points.", "The absorption of a small sphere of it in water has no strong, clear peak between 0.5 and 5 eV, but rises to 53 μm² per μm³ by 5 eV. The sphere's plasmon needs ε₁ near −3.5 and a small ε₂.", "From 0.83 eV to 1.19 eV, ε₁ is negative for one polarisation and positive for another, and that is the widest of several such stretches. But to count as hyperbolic it has to be larger in size than ε₂ in both, and no such range is 0.05 eV wide. Within that stretch it comes nearest at 1.00 eV, where ε is 9.4 + 36i across c and −14 + 22i along c."]}, "run_times": {"this_property": ["r²SCAN single point with independent-particle optics (4 atoms, 1,024 k-points, 73 bands, k·p interpolation between the k-points): 70 s on 4 vCPUs (AMD EPYC)."]}}